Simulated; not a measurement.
{"title": "Selective deposition: Hf(NEtMe)₄ [tetrakis(ethylmethylamido)hafnium] on a layer of the inhibitor aniline on bare W(110)", "layer": {"each_molecule_binds_by": "aniline → C₆H₆N* + ½ H₂", "molecules_in_the_full_cell": 4, "molecules_per_nm2": 2.7, "note": "The layer is taken as given here, whether or not it would form and last at a process's temperature."}, "notation": "A star marks what is bound to the surface, and an inhibitor's group is written as its formula in square brackets.", "series": [{"series": "Selective deposition: Hf(NEtMe)₄ [tetrakis(ethylmethylamido)hafnium] on a layer of aniline on each surface", "what_changes": "the surface"}, {"series": "Selective deposition: each precursor on a layer of aniline on bare W(110)", "what_changes": "the precursor"}, {"series": "Selective deposition: Hf(NEtMe)₄ [tetrakis(ethylmethylamido)hafnium] on a layer of each inhibitor on bare W(110)", "what_changes": "the inhibitor"}], "method": {"slab": "The slab was cut from the bulk crystal, with 4 atomic layers. The lowest 2 are held at the bulk's places. Its pattern was then repeated in a wider cell. Learned potentials proposed the layer's packing. For this record DFT relaxed all but the 42 held atoms of the slab's 136 (W₈₄C₂₄H₂₄N₄), in a periodic cell of 12.94 by 12.94 Å at 118° (1.48 nm²) that is 30 Å high. Those atoms and that height are the full layer's.", "dft": "Plane-wave PAW DFT, with a cutoff of 510 eV (around which the plane waves fade out), a 2×2 mesh of k-points shifted from Γ by 0.5 and 0.5 of a step, Gaussian smearing of 0.2 eV and a dipole correction. Each gas is one molecule in a box, at the same cutoff. Structures were converged on r²SCAN+rVV10's own forces, to 0.05 eV/Å, or at worst 0.1, unless a doubt says otherwise, by our optimiser, in which a learned potential only chooses the next point. Each energy is then a single point with a search for lower electronic states, magnetic ones included. The values in optB88-vdW and rev-vdW-DF2 are such single points on r²SCAN+rVV10's structures, and not those methods' own minima or saddles.", "search": "The structures were proposed by the potential PET-MAD (PET-MAD-S 1.6, learned from r²SCAN without spin), with D3(BJ) added. For binding, the whole precursor was dropped on the layer from up to 30 starts, and the lowest were briefly annealed with the layer. A reaction's own start counts as bound too, unless the potential's way in to it has a hump that would hinder it. A lower start behind such a hump is noted, or listed as a reaction if it binds by over 1.8 eV. Each search's energies count from the lowest, in DFT, of a few forms of the layer alone, among them any lower one that it had itself made. These reactions were searched, unless a note says otherwise: the sort that is fastest on the clean face and up to two others, at the roomiest places that the layer leaves, and the likeliest of a few sorts of attack on the inhibitor. For each, the precursor was lowered into the layer from up to 30 starts, held with its bonds half made, and annealed. The lowest structures were climbed to saddles, or scanned along those bonds. Where the top was low, the precursor was also drawn back out by stages, to look for a higher point on its way in. DFT then converged the best path's top and its products, but didn't follow the path between them. A saddle has a negative curvature in DFT along the reacting bonds, and may have soft unstable motions besides. Where none was reached, the top is a structure that springs held, without the springs' energy, which can lie above or below the true saddle. Where the way in has a top too, the values are for the one whose free energy at 500 K is estimated to be higher, and each rate takes whichever is higher by its own method and temperature. A second learned potential also annealed some of the best structures, and its structure is used where DFT found that clearly lower. A lower pose or path, or another reaction altogether, may exist.", "states": "All of these are r²SCAN+rVV10's, unless a key names another method. An atom's number is its place in the cell, and a bonded neighbour is any atom within about 1.3 times the sum of the covalent radii, which at a saddle can be a mere contact. Energies count from the surface before the step, with any arriving gas far away. Atoms' moments are Hirshfeld's. The dipole is the whole cell's, and is positive where its positive end is on top. The room above a site is the mean distance to the inhibitors' nearest heavy atom from points 1.5, 3 and 4.5 Å above it, each counted up to 6 Å. Positions are those of the precursor and the atoms that hold it, with the vacuum along +z.", "rates": "Rates are by transition-state theory, from each named method's energies on r²SCAN+rVV10's structures, with a value for each temperature. The spread is the range of the methods' logarithms. rev-vdW-DF2 and optB88-vdW are close kin, so their agreement shows little. Gases are ideal, with their translation, rigid rotation, symmetry number and spin. Estimated vibrations come from a rule of ours, which turns a gas's rigid motions into soft vibrations and is fitted to calculated ones, so their prefactors are only typical ones. On 919 calculated states, most of them outside that fit, it misses the free energy's thermal part by 12% on average (about 13-fold in a rate at 280 °C), and by far more with bulky ligands, so it's shifted to match a like calculated state where there is one. For a bulky precursor that is bonded or reacting on an insulator's layer, that shift instead comes from fits of ours to how tightly its structure is held, made on about 4,000 calculated states. With each face left out in turn, they miss those states' thermal part by 5% on average (about threefold in a rate at 250 °C). They're less sure in the most crowded states, and at a top that is no saddle. On a conductor's layer the same fits are used, and are less sure, since they were made on insulators. They're corrected there by half of their mean miss on the clean face, for that precursor or else for others. Every site is taken to cover 0.2 nm², to match the calculated one, to ignore its neighbours and to trap each molecule that strikes it while it's empty. Desorption follows from that by detailed balance. “At once” marks a constant over kT/h, about 10¹³ s⁻¹, where this theory fails and no spread is given. A reaction's rate is how fast an unreacted site is converted for good, if that were its only reaction. A product can fall back until its by-product leaves, or until a further step uses it up, which is assumed to take a second. Only the time that a site spends unreacted is counted, so a rate can exceed that step's. An H atom that splits off an arriving molecule on a metal is assumed not to return. The rate includes the wait for a molecule, so it can't exceed the collisions, and methods that all reach that limit may still differ on the barrier. Tunnelling, other conformers and a weakly bound molecule's free gliding are left out, so the spread isn't the whole error. These are single steps on an ideal face, and not rates of growth."}, "known_errors": ["This method's transition states missed our check against measurements: r²SCAN+rVV10 put 18 of 19, mostly of small molecules on silicon and metals, lower against the gas than experiments do, and was off by 0.38 eV on average (76% of their mean size, or 3.7 decades in a rate at 250 °C), and rev-vdW-DF2 by 0.30 eV (59%). A second check judged r²SCAN+rVV10's mean errors by pass marks that we fixed beforehand. Its measurements are mostly of small molecules, and its desorptions mostly of weakly bound ones, near 200 K. The 55 free-energy barriers to desorption from metals were 22% off, mostly too high, which passes, but is no better than guessing one value for all (rev-vdW-DF2 was 30% off, mostly too low, and misses). Without Au and Ag r²SCAN+rVV10's error is 32%, which would miss. The 31 on bare oxides and graphite were 18% off, which passes (rev-vdW-DF2 was 29% off, and misses). The 20 prefactors of desorption were 1.5 decades off, mostly too high, which only just passes, but is no better than guessing one value for all. The 16 free-energy barriers to a first reaction on metals were 26% off, mostly too low, which misses (rev-vdW-DF2 was 26% off, mostly too low, and misses). The 14 free-energy barriers to a layer's decomposition on metals were 51% off, mostly too high, which misses, and is no better than guessing one value for all (rev-vdW-DF2 was 50% off, and misses). The worst was four times too high, in a perfect layer that left its fragments no free site, and 3 more layers gave no value. The 10 chances that a precursor reacts at a collision were 4.2 decades off, too high in 8, which misses, and is no better than guessing one value for all (rev-vdW-DF2 was 4.0 decades off, too high in 8, and misses). About half of those references are our estimates from the dose that saturates a face, whereas the calculation is for its best site. The 12 chances that H₂ or CH₄ reacts at a collision with a metal were 1.6 decades off, too high in 12, which passes (rev-vdW-DF2 was 1.0 decades off, too high in 10, and passes). The 43 full layers' densities were 27% off, which misses. On metals the outcome was right for 42 of 43 molecules that react on heating, and 18 of 27 that leave whole, which misses. Another 5 of its slowest cases hadn't ended. No rate was checked for a precursor of Mo, Ru or Hf, on a native oxide, or for any precursor on a layer.", "The layer is one packing in a small periodic cell, on an ideal slab, and a missing molecule repeats in every cell. A real layer has a range of gaps, and boundaries and dirt, and can spread aside to make room. A co-reactant can also change it, as by hydrolysing a silane's remaining ligands. So these numbers don't say whether a real film grows. No barrier in a layer has been checked against a measurement.", "Forty cases on layers were searched again, from another seed and with twice the effort. In r²SCAN+rVV10, 76 bound states moved by 0.06 eV on average (5% of the binding), and three were lower by 0.2 to 0.9 eV. 126 reactions' tops moved by 0.15 eV (13% of their mean distance from the gas's level): 12 were lower by 0.2 to 1.3 eV, and 14 higher by 0.2 to 1.0. So the fastest rate at 250 °C moved over a hundredfold on 17 of 75 faces. Both searches share their potentials and their rules for sites, and can miss the same path.", "Outside the rates, energies are electronic ones, extrapolated to no smearing, with no zero-point, thermal or entropy terms and no spin–orbit coupling. They hold for this slab and coverage, and the slab's size wasn't varied for this case.", "These are calculated steps on ideal slabs, and no forecast of whether or where a film grows, even where the methods agree. A rule that we built on such steps called 22 of 50 published cases of selective deposition rightly (44%), where always saying “no selectivity” gets 25."], "on_the_full_layer": {"the_layer_alone": {"room_above_the_roomiest_site_Å": 2.6, "work_function_eV": 3.13, "dipole_e_Å": 1.58}, "binding": {"value": {"quantity": "adsorption energy of the whole precursor, which is negative where it binds", "eV": {"r²SCAN+rVV10": -1.03, "optB88-vdW": -1.23, "rev-vdW-DF2": -0.88}, "agreement": "The slab's 3 methods with dispersion agree on the sign, and span 0.35 eV, or 34% of r²SCAN+rVV10's value."}, "held_by": "no bond or hydrogen bond, going by distances", "shortest_distances_Å": {"its H to an inhibitor's H": 2.15}, "height_of_its_Hf_above_the_undisturbed_layer's_highest_heavy_atom_Å": 2.1, "bader_charge_of_the_bound_molecule_e": -0.01}, "reactions": [{"sort": "scission of one of its C–H bonds", "equation": "Hf(NEtMe)₄ → C₁₂H₃₁HfN₄* + H*, by C–H scission", "outcome": "DFT converged a saddle, which in the learned potential leads from the whole precursor to the products. On the way in between the inhibitors, the potential found no hump that lay above both its own top of the reaction and a level 1.1 eV under the gas.", "doubts": ["Some of these results are doubtful; see the notes after them."], "values": [{"quantity": "energy of the saddle, from the layer and the gas apart", "eV": {"r²SCAN+rVV10": -0.09, "optB88-vdW": -0.19, "rev-vdW-DF2": 0.13}, "agreement": "The slab's 3 methods with dispersion disagree on the sign, and span 0.32 eV, about a value near zero."}, {"quantity": "barrier, from the bound precursor to the saddle", "eV": {"r²SCAN+rVV10": 0.95, "optB88-vdW": 1.04, "rev-vdW-DF2": 1.01}, "agreement": "The slab's 3 methods with dispersion span 0.09 eV, or 9% of r²SCAN+rVV10's value."}, {"quantity": "that top less the same reaction's on the clean face, each from its own reactants apart, in its own cell and at its own best site, which needn't be the same one", "eV": {"r²SCAN+rVV10": 3.32, "optB88-vdW": 2.53, "rev-vdW-DF2": 2.96}, "agreement": "The slab's 3 methods with dispersion agree on the sign, and span 0.79 eV, or 24% of r²SCAN+rVV10's value."}, {"quantity": "reaction energy with all the products on the surface, from the layer and the gas apart", "eV": {"r²SCAN+rVV10": -0.39, "optB88-vdW": -0.48, "rev-vdW-DF2": -0.14}, "agreement": "The slab's 3 methods with dispersion agree on the sign, and span 0.34 eV, or 87% of r²SCAN+rVV10's value."}], "states": [{"state": "the reaction's top", "energy_eV": -0.09, "lengths_Å": {"C177–H183": 1.79, "H183–W76": 2.06, "C177–W76": 3.48}, "height_of_its_Hf_above_the_undisturbed_layer's_highest_heavy_atom_Å": 0.5, "bonded_neighbours_Å": {"W76": "H183 2.06, 10 W at 2.65 to 3.22", "C177": "H185 1.08, H184 1.08, N176 1.35", "H183": "W77 2.04, W76 2.06"}, "bader_charges_e": {"W76": 0.14, "C177": 0.49, "H183": -0.32}, "work_function_eV": 2.56, "dipole_e_Å": 2.04}, {"state": "the products on the surface", "energy_eV": -0.39, "lengths_Å": {"C177–H183": 2.91, "H183–W76": 1.89, "C177–W76": 4.03}, "height_of_its_Hf_above_the_undisturbed_layer's_highest_heavy_atom_Å": 1.0, "bonded_neighbours_Å": {"W76": "H183 1.89, 10 W at 2.65 to 3.19", "C177": "H184 1.08, H185 1.08, N176 1.35", "H183": "W76 1.89, W77 2.03, W81 2.06"}, "bader_charges_e": {"W76": 0.19, "C177": 0.44, "H183": -0.49}, "moments_muB": {"cell": 0.66, "W76": 0.0, "C177": 0.38, "H183": 0.0}, "work_function_eV": 2.61, "dipole_e_Å": 2.0}], "positions_Å": {"the reaction's top": "W76 10.24 1.73 12.66; W77 10.01 4.38 12.77; Hf137 8.38 1.20 17.97; C138 9.96 -2.53 19.04; C139 9.74 -1.77 17.74; N140 9.71 -0.32 17.89; C141 11.05 0.22 18.10; H142 9.16 -2.32 19.75; H143 10.91 -2.27 19.50; H144 9.97 -3.61 18.84; H145 10.53 -2.04 17.03; H146 8.80 -2.09 17.28; H147 11.01 1.32 18.22; H148 11.71 0.01 17.26; H149 11.52 -0.17 19.01; C150 6.61 2.17 21.42; C151 7.57 2.80 20.41; N152 8.57 1.88 19.88; C153 9.57 1.54 20.86; H154 6.09 1.33 20.96; H155 7.13 1.81 22.31; H156 5.87 2.91 21.74; H157 8.09 3.66 20.88; H158 6.99 3.22 19.59; H159 9.14 1.06 21.75; H160 10.31 0.85 20.45; H161 10.11 2.44 21.21; C162 6.44 -1.18 18.68; C163 5.55 0.01 18.37; N164 6.33 1.12 17.87; C165 5.49 2.27 17.62; H166 6.85 -1.60 17.76; H167 7.27 -0.88 19.34; H168 5.90 -1.96 19.20; H169 5.00 0.31 19.27; H170 4.79 -0.30 17.63; H171 6.07 3.13 17.27; H172 4.72 2.05 16.85; H173 4.95 2.58 18.53; C174 9.92 4.65 18.42; C175 8.89 4.20 17.40; N176 9.16 2.86 16.86; C177 10.18 2.77 15.98; H178 9.65 5.62 18.82; H179 9.97 3.93 19.24; H180 10.90 4.74 17.96; H181 7.89 4.19 17.85; H182 8.83 4.91 16.57; H183 9.80 2.98 14.24; H184 10.89 3.58 15.88; H185 10.56 1.77 15.80"}, "notes_on_the_results": {"doubts": ["Its product has a HfC₁₂H₃₁N₄ with no bond to the face or the layer. Whether that would stay wasn't calculated."]}}, {"sort": "scission of its Hf–NEtMe bond", "equation": "Hf(NEtMe)₄ → Hf(NEtMe)₃* + NEtMe*"}, {"sort": "an attack at the inhibitor's own N–H", "equation": "[C₆H₅N]H* + Hf(NEtMe)₄ → [C₆H₅N]Hf(NEtMe)₃* + HNEtMe"}], "rates": {"celsius": [150, 250, 350], "gas_pressure_Pa": 10, "log10_collisions_with_a_site_per_second": [4.1, 4.1, 4.0], "the_whole_molecule": {"vibrations": "estimated", "entropy_of_adsorption_J_per_mol_K_at_250_C_and_1_bar": -241, "desorption": {"log10_prefactor_per_second_at_250_C": 20.4, "arrhenius_activation_energy_eV_at_250_C": {"r²SCAN+rVV10": 0.92, "optB88-vdW": 1.12}, "log10_rate_constant_per_second": {"r²SCAN+rVV10": [9.4, 11.6, 13.0], "rev-vdW-DF2": [11.3, "at once", "at once"], "optB88-vdW": [7.1, 9.7, 11.4], "spread": [4.2, null, null]}}, "log10_share_of_sites_taken_if_it_did_not_react": {"r²SCAN+rVV10": [-5.3, -7.5, -9.0], "rev-vdW-DF2": [-7.2, -9.0, -10.2], "optB88-vdW": [-3.0, -5.6, -7.3], "spread": [4.2, 3.4, 2.9]}}, "reactions": [{"equation": "Hf(NEtMe)₄ → C₁₂H₃₁HfN₄* + H*, by C–H scission", "note": "By r²SCAN+rVV10 at 150 °C its H could return within a second, so its rate holds only if that H is carried off.", "vibrations": "estimated", "over_its_transition_state_from_the_bound_molecule": {"log10_prefactor_per_second_at_250_C": 12.0, "arrhenius_activation_energy_eV_at_250_C": {"r²SCAN+rVV10": 0.75, "rev-vdW-DF2": 0.82, "optB88-vdW": 0.85}, "log10_rate_constant_per_second": {"r²SCAN+rVV10": [3.1, 4.8, 6.0], "rev-vdW-DF2": [2.3, 4.1, 5.4], "optB88-vdW": [2.0, 3.9, 5.2], "spread": [1.1, 0.9, 0.8]}}, "log10_reverse_rate_constant_per_second": {"r²SCAN+rVV10": [7.7, 8.5, 9.0], "rev-vdW-DF2": [8.1, 8.8, 9.3], "optB88-vdW": [7.9, 8.7, 9.2], "spread": [0.4, 0.3, 0.3]}, "log10_chance_that_a_colliding_molecule_reacts_before_it_leaves": {"r²SCAN+rVV10": [-6.4, -6.8, -7.0], "rev-vdW-DF2": [-9.0, -8.9, -8.8], "optB88-vdW": [-5.1, -5.8, -6.2], "spread": [3.9, 3.1, 2.6]}, "log10_rate_per_site_per_second_if_it_were_the_only_reaction": {"r²SCAN+rVV10": [-2.3, -2.7, -3.0], "rev-vdW-DF2": [-4.9, -4.9, -4.8], "optB88-vdW": [-1.0, -1.7, -2.2], "spread": [3.9, 3.2, 2.6]}}, {"equation": "Hf(NEtMe)₄ → Hf(NEtMe)₃* + NEtMe*"}, {"equation": "[C₆H₅N]H* + Hf(NEtMe)₄ → [C₆H₅N]Hf(NEtMe)₃* + HNEtMe, where the inhibitor's group is in square brackets", "vibrations": "estimated", "over_its_transition_state_from_the_bound_molecule": {"log10_prefactor_per_second_at_250_C": 11.9, "log10_rate_constant_per_second": {"r²SCAN+rVV10": [3.7, 5.3, 6.4], "rev-vdW-DF2": [3.4, 5.0, 6.1], "optB88-vdW": [3.2, 4.8, 6.0], "spread": [0.5, 0.5, 0.4]}}, "log10_rate_per_site_per_second_if_it_were_the_only_reaction": {"r²SCAN+rVV10": [-2.3, -3.1, -3.6], "rev-vdW-DF2": [-5.7, -5.9, -5.9], "optB88-vdW": [-0.8, -1.9, -2.6], "spread": [4.9, 4.0, 3.3]}}]}}, "on_the_layer_with_one_molecule_missing": {"the_layer_alone": {"room_above_the_roomiest_site_Å": 4.0, "work_function_eV": 3.25, "dipole_e_Å": 1.47}, "binding": {"value": {"quantity": "adsorption energy of the whole precursor, which is negative where it binds", "eV": {"r²SCAN+rVV10": -1.23, "optB88-vdW": -1.4, "rev-vdW-DF2": -1.06}, "agreement": "The slab's 3 methods with dispersion agree on the sign, and span 0.34 eV, or 28% of r²SCAN+rVV10's value."}, "held_by": "no bond or hydrogen bond, going by distances", "shortest_distances_Å": {"its H to the face's W": 2.96}, "height_of_its_Hf_above_the_undisturbed_layer's_highest_heavy_atom_Å": 3.5, "bader_charge_of_the_bound_molecule_e": -0.05}, "reactions": [{"sort": "scission of one of its C–H bonds", "equation": "Hf(NEtMe)₄ → C₁₂H₃₁HfN₄* + H*, by C–H scission", "outcome": "DFT converged a saddle. On the way in between the inhibitors, the potential found no hump that lay above both its own top of the reaction and a level 1.1 eV under the gas.", "doubts": ["Some of these results are doubtful; see the notes after them."], "values": [{"quantity": "energy of the saddle, from the layer and the gas apart", "eV": {"r²SCAN+rVV10": -0.7, "optB88-vdW": -0.74, "rev-vdW-DF2": -0.49}, "agreement": "The slab's 3 methods with dispersion agree on the sign, and span 0.25 eV, or 36% of r²SCAN+rVV10's value."}, {"quantity": "barrier, from the bound precursor to the saddle", "eV": {"r²SCAN+rVV10": 0.54, "optB88-vdW": 0.66, "rev-vdW-DF2": 0.57}, "agreement": "The slab's 3 methods with dispersion span 0.12 eV, or 22% of r²SCAN+rVV10's value."}, {"quantity": "that top less the same reaction's on the clean face, each from its own reactants apart, in its own cell and at its own best site, which needn't be the same one", "eV": {"r²SCAN+rVV10": 2.71, "optB88-vdW": 1.98, "rev-vdW-DF2": 2.34}, "agreement": "The slab's 3 methods with dispersion agree on the sign, and span 0.73 eV, or 27% of r²SCAN+rVV10's value."}, {"quantity": "reaction energy with all the products on the surface, from the layer and the gas apart", "eV": {"r²SCAN+rVV10": -1.77, "optB88-vdW": -1.58, "rev-vdW-DF2": -1.4}, "agreement": "The slab's 3 methods with dispersion agree on the sign, and span 0.37 eV, or 21% of r²SCAN+rVV10's value."}], "states": [{"state": "the reaction's top", "energy_eV": -0.7, "lengths_Å": {"C164–H170": 1.54, "H170–W77": 1.82, "C164–W77": 2.56}, "height_of_its_Hf_above_the_undisturbed_layer's_highest_heavy_atom_Å": 2.8, "bonded_neighbours_Å": {"W77": "H170 1.82, C164 2.56, 10 W at 2.67 to 3.18", "C164": "H172 1.10, H171 1.10, N163 1.43, W77 2.56", "H170": "W77 1.82"}, "bader_charges_e": {"W77": 0.22, "C164": 0.18, "H170": -0.19}, "work_function_eV": 2.84, "dipole_e_Å": 1.81}, {"state": "the products on the surface", "energy_eV": -1.77, "lengths_Å": {"C164–H170": 2.79, "H170–W77": 1.9, "C164–W77": 2.31}, "height_of_its_Hf_above_the_undisturbed_layer's_highest_heavy_atom_Å": 2.6, "bonded_neighbours_Å": {"W77": "H170 1.90, C164 2.31, 10 W at 2.72 to 3.19", "C164": "H172 1.09, H171 1.19, N163 1.45, W77 2.31, W78 2.52", "H170": "W77 1.90, W73 2.01, W76 2.11"}, "bader_charges_e": {"W77": 0.42, "C164": -0.03, "H170": -0.48}, "work_function_eV": 2.9, "dipole_e_Å": 1.76}], "positions_Å": {"the reaction's top": "W77 10.03 4.34 12.72; Hf124 10.91 3.40 17.91; C125 10.30 -0.28 19.24; C126 10.27 0.35 17.85; N127 9.75 1.71 17.80; C128 8.32 1.76 18.03; H129 10.91 0.33 19.91; H130 9.29 -0.36 19.66; H131 10.72 -1.28 19.20; H132 9.68 -0.29 17.17; H133 11.29 0.35 17.45; H134 8.04 1.47 19.06; H135 7.94 2.78 17.87; H136 7.78 1.10 17.34; C137 7.82 6.10 18.45; C138 9.33 6.06 18.62; N139 9.86 4.75 18.97; C140 9.49 4.29 20.30; H141 7.29 5.82 19.36; H142 7.51 5.41 17.66; H143 7.49 7.10 18.16; H144 9.80 6.38 17.69; H145 9.62 6.79 19.40; H146 9.97 3.32 20.51; H147 8.41 4.14 20.42; H148 9.83 4.99 21.08; C149 14.99 2.43 18.12; C150 13.58 2.00 18.51; N151 12.68 3.10 18.87; C152 13.16 3.87 20.01; H153 15.58 1.55 17.85; H154 15.50 2.94 18.93; H155 14.97 3.10 17.25; H156 13.14 1.45 17.67; H157 13.65 1.29 19.35; H158 14.05 4.47 19.77; H159 13.42 3.22 20.85; H160 12.38 4.56 20.34; C161 12.91 5.90 16.87; C162 11.90 5.53 15.79; N163 11.10 4.38 16.10; C164 9.93 4.27 15.28; H165 12.41 6.16 17.80; H166 13.49 6.76 16.54; H167 13.59 5.07 17.09; H168 12.47 5.37 14.82; H169 11.26 6.40 15.57; H170 10.24 3.25 14.16; H171 9.40 5.22 15.17; H172 9.23 3.53 15.69"}, "notes_on_the_results": {"doubts": ["Its saddle wasn't followed down to the reactants and the products."]}}], "not_searched": ["No further reaction was searched, since in the learned potential the precursor reacts freely with the face itself."], "rates": {"celsius": [150, 250, 350], "gas_pressure_Pa": 10, "log10_collisions_with_a_site_per_second": [4.1, 4.1, 4.0], "the_whole_molecule": {"vibrations": "estimated", "entropy_of_adsorption_J_per_mol_K_at_250_C_and_1_bar": -241, "desorption": {"log10_prefactor_per_second_at_250_C": 20.4, "arrhenius_activation_energy_eV_at_250_C": {"r²SCAN+rVV10": 1.12, "rev-vdW-DF2": 0.94, "optB88-vdW": 1.29}, "log10_rate_constant_per_second": {"r²SCAN+rVV10": [7.1, 9.7, 11.4], "rev-vdW-DF2": [9.2, 11.3, 12.8], "optB88-vdW": [5.1, 8.0, 10.0], "spread": [4.1, 3.3, 2.8]}}, "log10_share_of_sites_taken_if_it_did_not_react": {"r²SCAN+rVV10": [-3.0, -5.6, -7.4], "rev-vdW-DF2": [-5.1, -7.3, -8.8], "optB88-vdW": [-1.0, -4.0, -6.0], "spread": [4.1, 3.3, 2.8]}}, "reactions": [{"equation": "Hf(NEtMe)₄ → C₁₂H₃₁HfN₄* + H*, by C–H scission", "note": "By r²SCAN+rVV10 at 250 °C its H could return within a second, so its rate holds only if that H is carried off.", "vibrations": "estimated", "over_its_transition_state_from_the_bound_molecule": {"log10_prefactor_per_second_at_250_C": 13.5, "arrhenius_activation_energy_eV_at_250_C": {"r²SCAN+rVV10": 0.35, "rev-vdW-DF2": 0.38, "optB88-vdW": 0.48}, "log10_rate_constant_per_second": {"r²SCAN+rVV10": [9.3, 10.1, 10.7], "rev-vdW-DF2": [8.9, 9.8, 10.4], "optB88-vdW": [7.8, 8.9, 9.7], "spread": [1.5, 1.2, 1.0]}}, "log10_reverse_rate_constant_per_second": {"r²SCAN+rVV10": [0.5, 3.0, 4.8], "rev-vdW-DF2": [2.4, 4.6, 6.1], "optB88-vdW": [3.3, 5.3, 6.7], "spread": [2.8, 2.3, 1.9]}, "log10_chance_that_a_colliding_molecule_reacts_before_it_leaves": {"r²SCAN+rVV10": [0.0, -0.1, -0.8], "rev-vdW-DF2": [-0.4, -1.6, -2.4], "optB88-vdW": [0.0, -0.1, -0.5], "spread": [0.4, 1.5, 1.9]}, "log10_rate_per_site_per_second": {"r²SCAN+rVV10": [4.1, 3.9, 3.2], "rev-vdW-DF2": [3.7, 2.5, 1.6], "optB88-vdW": [4.1, 4.0, 3.5], "spread": [0.4, 1.5, 1.9]}}]}}, "run_times": ["annealing of the layer with the learned potential PET-MAD and D3(BJ), 2 runs (123 to 136 atoms): 211 to 296 s each on 16 vCPUs (AMD EPYC, Intel Xeon).", "search for the precursor's poses on the layer with the learned potential PET-MAD and D3(BJ), 2 runs (172 to 185 atoms): 965 to 1,189 s each on 16 vCPUs (AMD EPYC, Intel Xeon).", "search for the precursor's reaction in the layer with the learned potential PET-MAD and D3(BJ), 4 runs (172 to 185 atoms): 2,305 to 5,505 s each on 16 vCPUs (AMD EPYC, Intel Xeon).", "r²SCAN+rVV10 relaxation of a molecule in the DFT code, with the learned potential PET-MAD choosing the steps (49 atoms): 45 s on 16 vCPUs (AMD EPYC).", "r²SCAN+rVV10 single point of a molecule in the DFT code, with a search for lower electronic states (49 atoms): 56 s on 16 vCPUs (AMD EPYC).", "r²SCAN+rVV10 relaxation, with the learned potential PET-MAD choosing the steps, 15 runs (123 to 185 atoms): 40 to 910 s each on 16 vCPUs (AMD EPYC, Intel Xeon).", "anneals by molecular dynamics, and relaxations with a learned potential, and not DFT, 7 runs (172 to 185 atoms): 104 to 222 s each on one shared H100.", "r²SCAN+rVV10 single point, with a search for lower electronic states, 12 runs (123 to 185 atoms): 919 to 4,849 s each on 16 vCPUs (AMD EPYC, Intel Xeon).", "r²SCAN+rVV10 search for a saddle in the DFT code, with the learned potential PET-MAD choosing the steps, 6 runs (172 to 185 atoms): 313 to 1,613 s each on 16 vCPUs (AMD EPYC, Intel Xeon).", "r²SCAN+rVV10 relaxation, with the learned potential PET-MAD choosing the steps (185 atoms): 716 s on 32 vCPUs (Intel Xeon).", "r²SCAN+rVV10 single point, with a search for lower electronic states (185 atoms): 555 s on 32 vCPUs (AMD EPYC).", "r²SCAN+rVV10 held relaxation, with the learned potential PET-MAD choosing the steps (185 atoms): 1,747 s on 16 vCPUs (Intel Xeon).", "r²SCAN+rVV10 relaxation of a molecule in the DFT code, with the learned potential PET-MAD choosing the steps (13 atoms): 37 s on 8 vCPUs (AMD EPYC).", "r²SCAN+rVV10 single point of a molecule in the DFT code, with a search for lower electronic states (13 atoms): 42 s on 8 vCPUs (Intel Xeon).", "rev-vdW-DF2 single point, with a search for lower electronic states, 11 runs (123 to 185 atoms): 447 to 1,412 s each on 16 vCPUs (AMD EPYC, Intel Xeon).", "optB88-vdW single point, with a search for lower electronic states, 11 runs (123 to 185 atoms): 576 to 1,864 s each on 16 vCPUs (AMD EPYC, Intel Xeon).", "rev-vdW-DF2 single point of a molecule in the DFT code, with a search for lower electronic states (49 atoms): 45 s on 16 vCPUs (AMD EPYC).", "optB88-vdW single point of a molecule in the DFT code, with a search for lower electronic states (49 atoms): 45 s on 16 vCPUs (AMD EPYC).", "rev-vdW-DF2 single point, with a search for lower electronic states (185 atoms): 550 s on 32 vCPUs (AMD EPYC).", "optB88-vdW single point, with a search for lower electronic states (185 atoms): 462 s on 32 vCPUs (AMD EPYC).", "rev-vdW-DF2 single point of a molecule in the DFT code, with a search for lower electronic states (13 atoms): 35 s on 8 vCPUs (AMD EPYC).", "optB88-vdW single point of a molecule in the DFT code, with a search for lower electronic states (13 atoms): 34 s on 8 vCPUs (AMD EPYC)."]}